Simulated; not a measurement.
{"formula": "FeSbTe", "space_group": "P2_1/c", "property": "magnetic moments under pressure", "method": {"name": "r²SCAN, from cells of slightly less and more volume with the shape and atoms relaxed, at 0 K", "program": "dft", "known_error": "In our tests of r²SCAN on three strongly magnetic metals, the net moment's fall with pressure was within 12% of the measured one in two of them, but three times too small in YFe₂, and in 29 crystals whose d ln m/d ln V was 1 or more, another meta-GGA found no magnetic order in half, and typically differed by a factor of two in the rest."}, "notes": ["The values leave out spin–orbit coupling.", "The remaining notes are on the crystal's structure and ground state.", "A non-collinear magnetic order, of which none was calculated, may be lower.", "r²SCAN can give a metal moments that are too large, or that the real one lacks, and can choose the wrong order."], "structure": {"cell": {"a": 6.573, "b": 6.41, "c": 6.565, "beta": 112.06}, "sites": [["Fe", "4e", 0.2474, 0.0008, 0.2469], ["Sb", "4e", 0.3581, 0.1459, 0.6417], ["Te", "4e", 0.1496, 0.6373, 0.3484]], "relaxed_in": "r²SCAN", "starting_structure": "a calculated one from the Materials Project"}, "values": {"log_moment_slope_with_log_volume": 4.29, "hydrostatic_bulk_modulus_GPa": 66.5}, "ground_state": {"method": "r²SCAN", "program": "dft", "energy_above_hull_meV_per_atom": 82, "magnetic_order": "antiferromagnetic"}, "notes_on_the_results": {"notes": ["With 2% less and more volume (steps of 0.02 in ln V), and the shape and atoms relaxed, in the same magnetic order, the pressure changes by +1.51 and −1.15 GPa, which is a bulk modulus of 66.5 GPa. Each 1% of volume changes a by 0.28%, b by 0.27% and c by 0.28%, and the angles too.", "The integral of the spin density's size, which is 0.60 μB per atom, changes by −7.56% when squeezed and by +9.61% when stretched, so d ln m/d ln V is 4.29."]}, "run_times": {"this_property": ["r²SCAN relaxation in a fixed cell, 9 runs (12 atoms, 352 k-points, spin-polarised): from 2.0 min (3 steps) to 5.5 min (4 steps) on 16 vCPUs (AMD EPYC), summing to 26 min."]}}